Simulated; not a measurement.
{"formula": "K4Sr2SnP4", "space_group": "Cc", "property": "spin–orbit splittings at the band edges", "method": {"name": "r²SCAN with spin–orbit coupling", "program": "dft", "known_error": "In our tests on 11 semiconductors with no atom heavier than tellurium, r²SCAN's split-off energies were typically 5% under the measured ones (in Carrier and Wei, arXiv:cond-mat/0403409), while its gaps are usually too narrow, and its spin splittings have had only one test against measurement (Sakano et al., arXiv:1205.3005)."}, "notes": ["The bands, and so the gap, were made self-consistent with spin–orbit coupling, with no atom moved.", "The remaining notes are on the crystal's structure and ground state.", "The gap in r²SCAN+rVV10 is typically 20 to 30% too narrow, by our tests."], "structure": {"cell": {"a": 10.172, "b": 17.504, "c": 7.516, "beta": 93.62}, "sites": [["K", "4a", 0, 0.0716, 0], ["K", "4a", 0.0144, 0.2649, 0.8516], ["K", "4a", 0.0907, 0.4269, 0.5687], ["K", "4a", 0.297, 0.3541, 0.0408], ["Sr", "4a", 0.097, 0.233, 0.3435], ["Sr", "4a", 0.3037, 0.0254, 0.3562], ["Sn", "4a", 0.2995, 0.1654, 0.7382], ["P", "4a", 0.0043, 0.4055, 0.152], ["P", "4a", 0.1014, 0.0942, 0.5967], ["P", "4a", 0.2896, 0.1575, 0.0773], ["P", "4a", 0.3064, 0.3008, 0.6288]], "relaxed_in": "r²SCAN+rVV10", "starting_structure": "a guess, made by putting other elements into another crystal's structure, and relaxing or resizing it with learned potentials"}, "values": {"r²SCAN_gap_without_the_coupling_eV": 1.22, "r²SCAN_gap_with_the_coupling_eV": 1.22, "valence_top_at": "Γ", "conduction_bottom_at": "Γ", "valence_spin_splitting_meV": 0, "valence_spin_splitting_coefficient_α_eV_Å": 0.05, "conduction_spin_splitting_meV": 0, "conduction_spin_splitting_coefficient_α_eV_Å": "under 0.05"}, "ground_state": {"method": "r²SCAN+rVV10", "program": "dft", "energy_above_hull_meV_per_atom": 0, "magnetic_order": "none"}, "notes_on_the_results": {"notes": ["Without the coupling, neither edge is a threefold level that lies clear of the other bands, so no split-off energy is given.", "Spins at the valence edge: the band's two branches lie within 1 meV of each other. Near Γ they part by 2αk, with a linear coefficient α of 0.05 eV Å roughly across [1 0 −1] and next to nothing along it. The spins mix Rashba's pattern with Dresselhaus's. Their component along any one axis makes up at most 55% of their squared length, with each direction of k weighted by its splitting squared. Rashba's pattern makes up 70% of the spins' squared length, with the same weights.", "Spins at the conduction edge: the band's two branches lie within 1 meV of each other. Near Γ they have no splitting that is linear in k, or one with a coefficient under 0.05 eV Å. The fit gives about 0.024, which is too small to be resolved here."]}, "run_times": {"this_property": ["r²SCAN single point (22 atoms, 16 k-points): 19 s on 4 vCPUs (AMD EPYC).", "r²SCAN single point (22 atoms, 72 k-points): 24 s on 16 vCPUs (Intel Xeon).", "r²SCAN single point with band energies (22 atoms, 16 k-points, bands at 42 k-points): 26 s on 16 vCPUs (Intel Xeon).", "r²SCAN single point with band energies (22 atoms, 16 k-points, bands at 5 k-points): 21 s on 4 vCPUs (AMD EPYC).", "r²SCAN+SOC single point with band energies (22 atoms, 16 k-points, with a search for the band edges over many further k-points): 3.4 min on 16 vCPUs (Intel Xeon).", "Together these used 70 vCPU-minutes."]}}